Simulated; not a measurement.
{"property": "binding energies and charge levels of a defect pair", "host": "wurtzite ZnO", "formula": "ZnO", "space_group": "P6_3mc", "defect": "Mg on a site of Zn next to Sn on a site of Zn", "symbol": "Mg_Zn–Sn_Zn", "method": "The defects' values and the gaps are calculated by DFT, and not measured. The main ones are the hybrid HSE06's, with PBE0's and r²SCAN's beside them where those were obtained. The program is the DFT code, a plane-wave PAW code, at 420 eV, with one mean-value k-point in each supercell. In every functional the cell is held at r²SCAN's lattice, and the host's sites and the distances between them are r²SCAN's. At each charge r²SCAN relaxed many starts in the small cell (sites, bonds made or broken, spins and random moves), and the best of those in the main cell. HSE06 then relaxed the best few at the charges that might be stable, with further starts where a carrier might settle on one atom. PBE0, whose gap is wider, relaxed HSE06's lowest states again. Charged cells have Kumagai and Oba's correction (Phys. Rev. B 89, 195205), by our own code, with the static permittivity. Band edges are the perfect crystal's in the same functional, a hybrid's from a coarse mesh plus r²SCAN's change to a fine one, and they aren't shifted to the measured gap. As a check of the size, r²SCAN's lowest structures were relaxed again in the large cell. There is no spin–orbit coupling, dispersion term or vibrational energy. Each run's spin is collinear and fixed. Open shells with no net spin were tried only on dangling bonds in a covalent crystal, or where some moments had turned over by themselves. Holes on separate anions were mostly tried only with parallel spins, so their net spin is undecided.", "known_error": "Against 60 measured levels of pairs, most of them in Si and none a deep one in an oxide, this method's HSE06 missed by 0.09 eV on average and by at most 0.42, so close levels or spins may be in the wrong order, and 14 of the 60 came out metastable or at or beyond a band's edge. Against 18 measured binding energies HSE06 missed by 0.21 eV on average and by at most 0.74, nearly always binding too strongly. Other functionals' values weren't checked against measurements. Levels in wide-gap oxides and nitrides are probably less sure, since they move with the share of exact exchange. The large cell moved about 95% of r²SCAN's levels and bindings by 0.09 eV or less, though it tends to move a layered host's further. Searching 61 defects again, with three times the random moves, found a lower state in HSE06 for 5 of them, by 0.2 to 0.5 eV, and at 7 of 183 stable charges.", "definitions": "The two parts are nearest neighbours of their kinds of site, and an interstitial lies beside its partner or on an atom beside it. A binding energy is the separate parts' energy less the pair's, so it's positive where they attract. At a fixed charge the parts share it in the cheapest way that their counted states allow, which may leave a hole (h⁺) or an electron (e⁻) to the crystal. At a given Fermi level each has its own stable charge, and electrons come and go at that level. A neutral defect is the lowest of its neutral state and its charged ones with their carriers given to the crystal, at the band's edge or self-trapped. Each charge has the lowest sites, shape and spin that were found for it, so a level may join states on unlike sites. Levels are thermodynamic. Stable charges, structures and unlabelled values are HSE06's. A level at or just beyond an edge is of a localised state, and may lie inside the real gap, above all where HSE06's is too narrow. Another functional's values are for the same charges, from its own valence band, and may lie outside its own gap. They're left out where no such state was obtained in it, or its lowest isn't counted. A state isn't counted if a carrier has over 30% of its weight spread on the far half of the atoms, so shallow, hydrogen-like levels are missing, and such a donor or acceptor shows as charged across the gap. Nor is one in which the host breaks down at an extreme charge, by joining its anions with more holes than the parts bring or by further atoms leaving their sites, though most that have a milder charge's shape do count, as do most pairs with v_O at +2. Such states weren't searched in full. A state's energy is its cell's less the perfect cell's, with its electrons exchanged at the valence band's top and no reservoir for its atoms. Its nearest atoms are in Å from its middle. An atom's moment is the spin in its share of the cell, which can be a neighbour's dangling bond's. A small v is a vacancy.", "notes_with_values_in_HSE06_unless_they_name_another_method": [], "band_gap_eV": {"HSE06": 2.53, "PBE0": 3.21, "r2SCAN": 1.24}, "binding_energies": {"at_fixed_charge": [{"reaction": "Mg_Zn(0) + Sn_Zn(+2) → Mg_Zn–Sn_Zn(+2)", "binding_eV": {"HSE06": -0.01, "PBE0": -0.01, "r2SCAN": -0.01, "r2SCAN_in_the_large_cell": -0.02}}, {"reaction": "Mg_Zn(0) + Sn_Zn(+1) → Mg_Zn–Sn_Zn(+1)", "binding_eV": {"HSE06": -0.02, "PBE0": -0.02, "r2SCAN": -0.03}}], "by_fermi_level_in_HSE06": [{"fermi_level": "the valence band's top", "reaction": "Mg_Zn(0) + Sn_Zn(+2) → Mg_Zn–Sn_Zn(+2)", "binding_eV": {"HSE06": -0.01}}, {"fermi_level": "mid-gap", "reaction": "Mg_Zn(0) + Sn_Zn(+2) → Mg_Zn–Sn_Zn(+2)", "binding_eV": {"HSE06": -0.01}}, {"fermi_level": "the conduction band's bottom", "reaction": "Mg_Zn(0) + Sn_Zn(+1) → Mg_Zn–Sn_Zn(+1)", "binding_eV": {"HSE06": -0.02}}], "between_neutral_defects_in_HSE06": {"binding_eV": {"HSE06": -0.02}, "with_their_carriers_in_the_crystal": ["Mg_Zn–Sn_Zn(+1)", "Sn_Zn(+1)"]}, "further_apart_in_r2SCAN": {"charge": 2, "about": "Some pairings beyond nearest neighbours, on the nearest pair's kinds of site, each relaxed once at its spin, with no search. A negative energy means that it's bound more strongly.", "pairings": [{"sites_apart_Å": 4.56, "energy_above_the_nearest_pair_eV": {"r2SCAN": -0.05}}, {"sites_apart_Å": 4.56, "energy_above_the_nearest_pair_eV": {"r2SCAN": -0.04}}, {"sites_apart_Å": 4.56, "energy_above_the_nearest_pair_eV": {"r2SCAN": -0.01}}]}}, "stable_charges_in_HSE06": [2, 1], "charge_transition_levels": [{"transition": "(+2/+1)", "above_valence_band_eV": {"HSE06": 2.32, "PBE0": 2.71, "r2SCAN": 1.26}, "below_conduction_band_in_HSE06_eV": 0.21}], "levels_at_or_just_beyond_an_edge_in_HSE06": [{"transition": "(+1/0)", "above_valence_band_eV": {"HSE06": 2.59, "PBE0": 2.96, "r2SCAN": 1.55}, "below_conduction_band_in_HSE06_eV": -0.06, "below_conduction_band_in_PBE0_eV": 0.25}], "parts_alone": {"Mg_Zn": {"stable_charges_in_HSE06": [0], "charge_transition_levels": []}, "Sn_Zn": {"stable_charges_in_HSE06": [2, 1], "charge_transition_levels": [{"transition": "(+2/+1)", "above_valence_band_eV": {"HSE06": 2.31, "PBE0": 2.7, "r2SCAN": 1.24, "r2SCAN_in_the_large_cell": 1.18}, "below_conduction_band_in_HSE06_eV": 0.22}], "levels_at_or_just_beyond_an_edge_in_HSE06": [{"transition": "(+1/0)", "above_valence_band_eV": {"HSE06": 2.59, "PBE0": 2.96, "r2SCAN": 1.53, "r2SCAN_in_the_large_cell": 1.42}, "below_conduction_band_in_HSE06_eV": -0.06, "below_conduction_band_in_PBE0_eV": 0.25}]}}, "states": [{"method": "HSE06", "charge": 2, "stable_for_fermi_levels_eV": [0.0, 2.32], "net_spin_μB": 0, "structure": "One Mg lies on a 4-fold site of Zn, with 4 O at 1.93 to 2.04 Å. One Sn lies on a 4-fold site of Zn, with 4 O at 1.96 to 1.97 Å. Those two atoms are 3.27 Å apart.", "energy_eV": {"HSE06": -1319.537}, "of_which_Kumagai_Oba_correction_eV": 0.894, "nearest_atoms": ["Mg 0.00 -0.96 -1.33", "Sn 0.00 0.96 1.33", "O 1.63 -1.86 -1.84", "O -1.63 -1.86 -1.85", "O 1.62 1.90 0.75", "O -1.62 1.89 0.75", "O 0.00 0.95 -1.75", "O 0.00 -0.90 0.72", "O 0.00 0.95 3.30"], "next_state_found": {"method": "HSE06", "higher_by_eV": {"HSE06": 0.03}, "net_spin_μB": 0, "structure": "One Mg lies on a 4-fold site of Zn, with 4 O at 1.92 to 2.04 Å. One Sn lies on a 4-fold site of Zn, with 5 O at 1.98 to 2.20 Å. Those two atoms are 3.05 Å apart. Of the host's other atoms, these have drawn apart: Zn–O from 1.98 to 3.11 Å."}}, {"method": "HSE06", "charge": 1, "stable_for_fermi_levels_eV": [2.32, 2.53], "net_spin_μB": 1, "structure": "One Mg lies on a 4-fold site of Zn, with 4 O at 1.94 to 2.02 Å. One Sn lies on a 4-fold site of Zn, with 4 O at 2.02 to 2.03 Å. Those two atoms are 3.30 Å apart. Its largest moments, in μB, are 0.18 on Sn.", "energy_eV": {"HSE06": -1317.215}, "of_which_Kumagai_Oba_correction_eV": 0.288, "nearest_atoms": ["Mg 0.00 -0.95 -1.35", "Sn 0.00 0.95 1.35", "O 1.63 -1.86 -1.88", "O -1.63 -1.86 -1.88", "O 0.00 0.94 -1.83", "O -1.66 1.91 0.70", "O 1.66 1.91 0.70", "O 0.00 -0.95 0.67", "O 0.00 0.95 3.37"]}, {"method": "HSE06", "charge": 0, "stable_for_fermi_levels_eV": null, "net_spin_μB": 0, "structure": "One Mg lies on a 4-fold site of Zn, with 4 O at 1.94 to 1.98 Å. One Sn lies on a 4-fold site of Zn, with 4 O at 2.13 to 2.20 Å. Those two atoms are 3.38 Å apart.", "energy_eV": {"HSE06": -1314.623}, "of_which_Kumagai_Oba_correction_eV": 0}], "search": {"charges_tried": [-2, -1, 0, 1, 2], "r2SCAN_relaxations_in_the_small_cell": 233, "r2SCAN_relaxations_in_the_main_cell": 15, "HSE06_relaxations": 8}, "host_crystal": {"lattice": "relaxed in r²SCAN", "primitive_cell_Å": ["3.2351 0.0000 0.0000", "-1.6176 2.8017 0.0000", "0.0000 0.0000 5.2112"], "atoms_Å": ["Zn 0.0000 1.8678 5.2096", "Zn 1.6176 0.9339 2.6040", "O 0.0000 1.8678 1.9767", "O 1.6176 0.9339 4.5823"], "static_permittivity_in_r2SCAN_xx_yy_zz": [8.8, 8.8, 9.7], "supercells": {"small": {"atoms": 72, "nearest_image_Å": 10}, "main": {"atoms": 140, "nearest_image_Å": 12.4, "matrix": [[2, 4, -1], [1, -3, -1], [-4, -3, -1]], "k_point": [0.23, -0.23, 0.25]}, "large": {"atoms": 280, "nearest_image_Å": 16}}}, "run_times": ["search of many r²SCAN relaxations, four at a time, in the small cell, 8 runs (72 atoms): 636 to 1,071 s each on 16 vCPUs (AMD EPYC).", "r²SCAN relaxation, in the main cell, 20 runs: 40 to 214 s each on 8 vCPUs (AMD EPYC).", "HSE06 band edges, in the primitive cell (4 atoms): 8 s on 32 vCPUs (AMD EPYC).", "r²SCAN band edges, in the primitive cell, 2 runs (4 atoms): 5 to 10 s each on 32 vCPUs (AMD EPYC).", "HSE06 relaxation, in the main cell, 9 runs: 5 to 12 s each on one H100.", "r²SCAN relaxation, in the large cell: 57 s on 32 vCPUs (AMD EPYC).", "r²SCAN relaxation, in the large cell, 3 runs: 6 to 10 s each on one H100.", "PBE0 relaxation, in the main cell, 4 runs: 5 to 13 s each on one H100.", "PBE0 band edges, in the primitive cell (4 atoms): 7 s on 32 vCPUs (AMD EPYC)."]}